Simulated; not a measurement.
{"property": "adsorption energy", "adsorbate": "O2", "adsorbate_name": "oxygen", "adsorbate_formula": "O2", "surface": "bare Rh(111)", "series": ["Adsorption of light diatomic gases on bare Rh(111), changing the molecule", "Adsorption of oxidants on bare Rh(111), changing the oxidant", "Adsorption of O2 on the close-packed faces of bare metals, changing the metal"], "definition": "The energy of the slab with one adsorbate, less those of the relaxed clean slab and the free adsorbate, so that a negative one means binding. It has no zero-point, thermal or spin–orbit term.", "method": "Plane-wave PAW DFT, with a dipole correction and Gaussian smearing of 0.2 eV, extrapolated to none. r²SCAN+rVV10 relaxed the slabs at a cutoff of 570 eV with a shifted 2×2 mesh, and their energies are single points with a Γ-centred 3×3 mesh. rev-vdW-DF2, vdW-DF2 and RPBE each relaxed the lowest structure and its references again, with no search of its own (so a looser form may be lower in it) and with the slab scaled to its own lattice, at 510 eV (570 for vdW-DF2). The free adsorbate is in a box, at Γ with 0.01 eV of smearing. The DFT code's cutoffs are the middle of a smooth edge, and its single points have its search for lower electronic states. The slab's runs have no spin, though r²SCAN+rVV10 would lower the clean one's free energy at this smearing by 0.10 eV by making it magnetic, which is probably an artefact.", "slab": "The slab was cut from the bulk crystal, with 4 atomic layers. The lowest 2 are held at the bulk's places. Its cell has 64 Rh, and one adsorbate on one side, which is 1.01 per nm².", "search": "The learned potential PET-MAD with D3 and another learned potential proposed poses from 208 starts and 24 further moves. DFT took a few steps in 7 trials, and went on to relax 3. The search was for the whole molecule, and didn't look for its reactions, whose products may lie much lower. Starts were put in contact, so a barrier may lie between the gas and a structure here.", "known_errors": "Against 21 measured energies of atoms, CH₃, CO and NO on late transition metals, most at a higher coverage than ours, r²SCAN+rVV10 failed our check. It missed them by 0.55 eV on average (23% of their mean), always binding too strongly, and changes between like cases by 0.14 eV (38%). The other methods' errors in the energies were 20% in rev-vdW-DF2, 8% in vdW-DF2 and 8% in RPBE. For CO and NO alone r²SCAN+rVV10's error was 51%, and it put CO on another site on 4 of 5 metals where it is measured on top. Against the RPA on its own structures, on Cu, Ru, Mo and TiN, r²SCAN+rVV10 bound molecules more strongly by 0.42 eV on average (44%, in 38 cases), and atoms and radicals by 0.45 eV (12%, in 17). rev-vdW-DF2 did so by 21% and 13%. In 70 random cases, two searches that were at least as thorough as this one differed by over 0.05 eV in five (by up to 1.2 eV, or about 50%), and in a sixth only one of them found a minimum with the molecule whole. So a lower structure is missed in a few per cent or more. In 25 cases, 1.3 to 2 times the area moved the energy by 0.02 eV on average (1%), and 0.19 at most. On ten metallic faces two more held layers moved CO's and O's energies by 0.06 eV on average (2%), and by 0.13 at most.", "adsorption_energy_eV": {"r²SCAN+rVV10": -1.69, "rev-vdW-DF2": -1.7, "vdW-DF2": -1.51, "RPBE": -0.98}, "agreement": "The 4 functionals agree on the sign. They span 0.72 eV, or 43% of r²SCAN+rVV10's value.", "log10_of_the_desorption_rate_per_s": {"about": "Only an estimate, which takes the binding energy for the barrier. Its prefactor of 1e15 per second is assumed, and could be off by two or three powers of ten. Each 0.1 eV of error in the energy is about another, and r²SCAN+rVV10 mostly binds too strongly, so the true rate is probably higher, and may lie outside the range. A reaction may come first.", "150 °C": {"r²SCAN+rVV10": -5, "range_over_the_functionals": [-5, 3]}, "300 °C": {"r²SCAN+rVV10": 0, "range_over_the_functionals": [0, 6]}}, "in_r²SCAN+rVV10": {"geometry": {"about": "A bond here is a distance within 0.4 Å of the sum of two covalent radii, or 0.3 Å with H.", "binding": "1 of its O is bonded to 1 Rh of the surface; 1 of its O is bonded to 2 Rh of the surface.", "bonds_to_the_surface": {"adsorbate O to surface Rh": {"ang": [1.96, 2.08, 2.08], "bond_index_ICOBI": [0.51, 0.36, 0.36]}}, "height_of_its_lowest_O_over_the_outermost_Rh_ang": 1.64, "its_most_changed_bonds_free_and_adsorbed_ang": {"O–O": [[1.205, 1.414]]}, "largest_move_in_the_slab_but_for_H_ang": {"Rh": 0.09}, "shortest_distance_to_its_periodic_images_ang": 9.52}, "parts_of_the_energy_eV": {"straining_the_slab": 0.13, "straining_the_adsorbate": 1.08, "joining_the_two_in_those_shapes": -2.9}, "rVV10's_term_within_the_whole_eV": -0.19, "bader_charges_e": {"net_on_the_adsorbate's_atoms": -0.78, "at_its_closest_bonds_before_and_after": {"adsorbate O": [0.0, -0.37], "surface Rh": [-0.06, 0.23]}}, "dipole_of_the_free_adsorbate_debye": 0.0, "work_function_clean_and_covered_eV": [5.23, 5.51], "d_band_centre_of_the_clean_site_from_the_fermi_level_eV": {"Rh": -1.91}, "moments_muB": {"free_adsorbate": 2.0, "clean_slab": 0.0, "slab_with_the_adsorbate": 0.0, "of_which_on_the_adsorbate_by_hirshfeld": 0.0}, "vibrations": {"about": "Harmonic and unscaled. The slab is fixed but for atoms bonded to the adsorbate (unless 6.5 or more times as heavy as their partner), so some modes are partly the slab's. The zero-point change is with all of it fixed. The adsorbed list has only modes with over 12% of their kinetic energy on the adsorbate. Modes against the surface are rough, and those under 100 cm⁻¹ aren't listed.", "free_per_cm": [1627], "adsorbed_per_cm": [744, 499, 439, 301, 256, 190, 127, 109], "change_of_zero_point_energy_on_adsorption_eV": 0.04}, "other_relaxed_structures": [{"binding": "2 of its O are each bonded to 1 Rh of the surface.", "closest_bonds": ["adsorbate O to surface Rh, 1.94 Å", "adsorbate O to surface Rh, 1.94 Å"], "energy_from_the_same_zero_eV": -1.54}], "structure": {"about": "In Å, from the slab's nearest atom, with z along the outward normal.", "cell_ang": [[10.714, 0.0, 0.0], [-5.357, 9.279, 0.0], [0.0, 0.0, 23.0]], "adsorbate": ["O -0.63 -0.33 1.82", "O -1.82 -1.05 1.57"], "nearest_atoms_of_the_slab": ["Rh 0.00 0.00 0.00", "Rh -1.41 -2.34 0.00", "Rh -2.75 -0.04 0.00", "Rh -4.10 -2.36 -0.08", "Rh -1.38 2.34 -0.08", "Rh 1.33 -2.35 -0.08", "Rh 1.31 2.31 -0.08", "Rh 2.66 -0.01 -0.08", "Rh -2.70 -1.56 -2.24", "Rh -2.71 -4.67 -0.08"]}}, "as_the_other_functionals_relaxed_it": {"rev-vdW-DF2": {"lattice_longer_by_percent": 0.6, "bond_from_its_O_to_Rh_ang": 1.97}, "vdW-DF2": {"lattice_longer_by_percent": 4.3, "bond_from_its_O_to_Rh_ang": 2.0}, "RPBE": {"lattice_longer_by_percent": 1.7, "bond_from_its_O_to_Rh_ang": 1.99}}, "orbital_levels_from_the_vacuum_eV": {"about": "An empty level within 1.2 eV of the vacuum is left out.", "r²SCAN+rVV10": {"free_adsorbate": {"highest_filled": -7.38, "lowest_empty": -3.94}}}, "runs_below": "They are those on the slab with its adsorbate, and any that ran out of memory. The references' had like inputs, and are left out with their warnings. The first steps were stopped after six on purpose, which the DFT code can call a failure.", "run_times": ["relaxations with a learned potential, and not DFT (66 atoms): 10 s on one shared H100.", "search for poses with the learned potential PET-MAD-S 1.6.0 and D3 (66 atoms): 515 s on 16 vCPUs (AMD EPYC).", "r²SCAN+rVV10 first steps from several poses in the DFT code, 2 runs (66 atoms): 402 to 559 s each on 8 vCPUs (AMD EPYC).", "r²SCAN+rVV10 relaxation (66 atoms): 133 s on 8 vCPUs (AMD EPYC).", "r²SCAN+rVV10 forces at displaced structures, for vibrations, in the DFT code (66 atoms): 2,010 s on 8 vCPUs (AMD EPYC).", "r²SCAN+rVV10 single point, 2 runs (66 atoms): 362 to 828 s each on 8 vCPUs (AMD EPYC).", "rev-vdW-DF2 relaxation (66 atoms): 120 s on 8 vCPUs (AMD EPYC).", "rev-vdW-DF2 single point (66 atoms): 97 s on 8 vCPUs (AMD EPYC).", "vdW-DF2 relaxation (66 atoms): 113 s on 8 vCPUs (AMD EPYC).", "vdW-DF2 single point (66 atoms): 102 s on 8 vCPUs (AMD EPYC).", "RPBE relaxation (66 atoms): 91 s on 8 vCPUs (AMD EPYC).", "RPBE single point (66 atoms): 111 s on 8 vCPUs (AMD EPYC)."]}